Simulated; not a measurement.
{"formula": "Y2AgSe", "space_group": "R-3m", "property": "relaxed structure and formation energy", "method": {"name": "r²SCAN+rVV10", "program": "dft"}, "notes": ["A learned potential took the relaxation's first steps, and DFT finished it. No distortion of lower symmetry was looked for, except any that an order of spins or orbitals brings, so the crystal may be unstable against one.", "The hull is built from a list of measured and predicted phases of these elements, in the same method. Most of those were relaxed by a learned potential and then loosely by DFT, which in a few left the potential's cell as it was.", "In our tests the cohesive energies of 22 transition metals missed by 0.4 eV per atom on average, and a compound carries its elements' errors in proportion.", "The states at the Fermi level are averaged over about 0.1 eV.", "The formation energy is relative to hcp Y (ferromagnetic in r²SCAN+rVV10, unlike the real metal; the moments lower that metal by about 40 meV per Y atom), fcc Ag and trigonal Se."], "values": {"formation_energy_eV_per_atom": -1.097, "energy_above_hull_meV_per_atom": 93, "cohesive_energy_eV_per_atom": 4.74, "band_gap_eV": 0.0, "states_at_fermi_level_per_eV_per_atom": 0.62, "unenhanced_sommerfeld_coefficient_mJ_per_K2_per_mol_of_atoms": 1.47, "density_g_per_cm3": 6.06, "volume_Å3_per_atom": 24.96, "magnetic_order": "none", "dimensions_of_bonding": 3, "is_polar": false, "nearest_neighbours_Å": {"Y–Se": 2.89, "Y–Ag": 2.97}, "neighbours": {"Y": "3 Se at 2.89 Å and 3 Ag at 2.97 Å", "Ag": "6 Y at 2.97 Å [octahedron, angles 84 to 96°]", "Se": "6 Y at 2.89 Å [SeY₆ octahedron, angles 87 to 93°]"}, "shortest_distances_of_other_pairs_Å": {"Y–Y": 3.97, "Ag–Ag": 3.97}, "lowest_mixture_of_other_formulas": [{"formula": "Y6AgSe5", "space_group": "C2/m", "share_of_atoms": 0.6, "formation_energy_eV_per_atom": -1.764, "structure_is_from": "Alexandria"}, {"formula": "YAg", "space_group": "Pm-3m", "share_of_atoms": 0.4, "formation_energy_eV_per_atom": -0.317, "structure_is_from": "the Materials Project"}], "energy_above_that_mixture_meV_per_atom": 87}, "structure": {"cell": {"a": 3.973, "c": 21.914}, "sites": [["Y", "6c", 0, 0, 0.247], ["Ag", "3a", 0, 0, 0], ["Se", "3b", 0, 0, 0.5]], "relaxed_in": "r²SCAN+rVV10", "before_relaxation": {"source": "a calculated one from the Alexandria database", "space_group": "R-3m", "cell": {"a": 4.002, "c": 22.144}, "sites": [["Y", "6c", 0, 0, 0.2457], ["Ag", "3a", 0, 0, 0], ["Se", "3b", 0, 0, 0.5]]}}, "notes_on_the_results": {"notes": ["Through its 3 Se, Y shares edges with 3 Y, and corners with 9 Y (Y–Se–Y 87 to 180°). That count leaves out Ag.", "The crystal lies 93 meV per atom above another structure of this formula, one from Alexandria in space group Cmcm. That structure has a formation energy of −1.191 eV per atom and 24.2 Å³ per atom, and is listed with 8 atoms in its primitive cell. On its own mesh of k-points, that structure's gap is zero in r²SCAN+rVV10.", "No lower state came from starting with parallel or opposed spins."], "on_the_method": {"known_error": "On compounds with a large volume per atom in our tests, it missed measured formation enthalpies by 0.06 eV per atom and volumes by 1.7% on average. Its competing phases and elements may have used any of our builds. Put on one zero, their energies agreed within 0.13 meV per atom in nine of ten, but about one magnetic run in fifty ended in another state."}}, "run_times": {"relaxation_and_ground_state": ["The learned potential PET-MAD, first guess at the structure, which DFT may not use (4 atoms): 15 s on 4 vCPUs (AMD EPYC).", "r²SCAN+rVV10 single point, 8 runs: from 5 s (4 atoms, 392 k-points, light settings) to 22 s (8 atoms, 196 k-points, spin-polarised, light settings) on 4 vCPUs (Intel Xeon), summing to 1.7 min.", "r²SCAN+rVV10 single point, 2 runs (8 atoms, 196 k-points, spin-polarised, light settings): 13 to 15 s each on 16 vCPUs (Intel Xeon).", "r²SCAN+rVV10 relaxation (4 atoms, 400 k-points, 5 steps): 16 s on 4 vCPUs (Intel Xeon).", "r²SCAN+rVV10 relaxation (4 atoms, 2,646 k-points, 4 steps): 13 s on 16 vCPUs (Intel Xeon).", "r²SCAN+rVV10 single point with band energies (4 atoms, 500 k-points, bands at 276 k-points): 13 s on 4 vCPUs (Intel Xeon).", "Together these used 21 vCPU-minutes."]}}